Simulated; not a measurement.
{"formula": "MgCo3Ga2", "space_group": "P4/mmm", "property": "altermagnetism and spin splitting", "method": {"name": "r²SCAN", "program": "dft", "known_error": "Its classing of a given order agreed with a second analysis for all 137 antiferromagnets in our tests, so it is as sure as the calculated order and structure."}, "notes": ["The remaining notes are on the crystal's structure and ground state.", "r²SCAN puts the magnetic metals Cr, Fe and Co too low in energy beside many of their compounds, so one that has been made can seem unstable, most of all where that element is among its competing phases.", "r²SCAN can give a metal moments that are too large, or that the real one lacks, and can choose the wrong order."], "caution": "The crystal's structure or ground state is in some doubt; see the notes after the results.", "values": {"is_altermagnet": false, "largest_spin_moment_within_a_sphere_μB": 1.1}, "structure": {"cell": {"a": 2.938, "c": 8.676}, "sites": [["Mg", "1a", 0, 0, 0], ["Co", "1d", 0.5, 0.5, 0.5], ["Co", "2h", 0.5, 0.5, 0.1876], ["Ga", "2g", 0, 0, 0.3359]], "relaxed_in": "r²SCAN", "starting_structure": "a calculated one from the Alexandria database"}, "ground_state": {"method": "r²SCAN", "program": "dft", "energy_above_hull_meV_per_atom": 102, "magnetic_order": "antiferromagnetic"}, "notes_on_the_results": {"notes": ["In the calculated order, spins are opposed in all of the Co1–Co2 pairs at 2.71 Å and in half of the Co1–Co1 pairs at 2.94 Å. An element's sites are numbered as they come in the structure. The real crystal's pattern can be another.", "It isn't an altermagnet, since a translation takes one spin's atoms to the other's, which makes the two spins' bands the same at every k-point. None of the orders that were searched is one.", "The remaining notes are on the crystal's structure and ground state.", "In its magnetic order, a distortion strains the crystal by up to 2.2%, which is averaged out in the structure that is given."]}}